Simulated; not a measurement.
{"formula": "Na3VF6", "space_group": "P2_1/c", "property": "band gap and magnetic moments under pressure", "method": {"name": "r²SCAN+U (U = 1 eV on V), from cells of slightly less and more volume with the shape and atoms relaxed, at 0 K", "program": "dft", "known_error": "In our tests of r²SCAN on nine mostly stiff crystals without moments, the gap's dE/d ln V was on average 1.0 eV from the measured one and its dE/dP 7 meV per GPa, though a soft crystal's error per GPa can be many times that, and those tests say nothing of a magnet's slopes."}, "notes": ["The remaining notes are on the crystal's structure and ground state.", "In our tests on five chlorides and bromides, the gap in r²SCAN with a U was up to 1.5 eV too narrow. We have tested no fluoride, whose gap may be several eV too narrow.", "r²SCAN+U can choose the wrong magnetic order, or give one to a crystal that really has none."], "caution": "Some of these results are doubtful; see the notes after them.", "structure": {"cell": {"a": 5.454, "b": 5.729, "c": 9.534, "beta": 124.1}, "sites": [["Na", "2a", 0, 0, 0], ["Na", "4e", 0.2225, 0.0635, 0.7443], ["V", "2d", 0.5, 0, 0.5], ["F", "4e", 0.1553, 0.18, 0.4443], ["F", "4e", 0.2563, 0.7199, 0.4257], ["F", "4e", 0.3956, 0.0584, 0.2711]], "relaxed_in": "r²SCAN+U (U = 1 eV on V)", "starting_structure": "a calculated one from the Materials Project"}, "values": {"gap_slope_with_pressure_meV_per_GPa": -5.0, "gap_slope_with_log_volume_eV": 0.26, "least_direct_gap_slope_with_log_volume_eV": 0.26, "log_moment_slope_with_log_volume": 0.01, "hydrostatic_bulk_modulus_GPa": 52.4}, "ground_state": {"method": "r²SCAN+U", "program": "dft", "energy_above_hull_meV_per_atom": 0, "band_gap_eV": 1.9, "magnetic_order": "ferromagnetic", "kind_of_order_is_decided_in_this_method": false}, "notes_on_the_results": {"notes": ["With 2% less and more volume (steps of 0.02 in ln V), and the shape and atoms relaxed, in the same magnetic order, the pressure changes by +1.10 and −1.00 GPa, which is a bulk modulus of 52.4 GPa. Each 1% of volume changes a by 0.37%, b by 0.23% and c by 0.43%, and the angles too.", "The r²SCAN+U gap changes by −6 meV when squeezed and by +5 meV when stretched, so dE/d ln V is 0.26 eV and dE/dP is −5.0 meV per GPa.", "The gap stays direct, so the least direct gap has nearly the same slope.", "The integral of the spin density's size, which is 0.21 μB per atom, changes by −0.03% when squeezed and by +0.03% when stretched, so d ln m/d ln V is 0.01. The net moment doesn't change.", "A slope of under 1 eV in the volume is within the method's error, so even its sign is unsure.", "The remaining notes are on the crystal's structure and ground state.", "The magnetic order is undecided, since the lowest states are too close to rank with confidence."]}, "run_times": {"this_property": ["r²SCAN+U relaxation in a fixed cell, 9 runs (20 atoms, 160 k-points, spin-polarised): from 28 s (1 step) to 92 s (4 steps) on 16 vCPUs (AMD EPYC), summing to 7.7 min.", "r²SCAN+U single point with band energies, 3 runs (20 atoms, 160 k-points, bands at 57 k-points, spin-polarised): 27 to 34 s each on 16 vCPUs (AMD EPYC), summing to 90 s.", "Together these used 2.5 vCPU-hours."]}}